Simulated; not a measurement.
{"series": "Knocking In, kicked with any ligands of its own, off bixbyite In₂O₃, along the normal", "what_changes": "the face and its ending, and with them the slab", "about": "These values are gathered from the members' own records, and the series may have further members that aren't given here. A pair of members is compared in the methods that have both. The methods disagree on it if two put it in opposite orders, each by more than any stated margin, and it's otherwise too close to tell if one is within that margin. Signs are counted likewise. A percentage is null where the mean size is within the margin. Agreement between methods doesn't show that they're right.", "quantities": [{"quantity": "the least kick that takes it off, in eV", "methods_and_checks": ["Molecular dynamics in r²SCAN in VASP, on few k-points, with each threshold found to within 3%. Where surfaces are compared, each has one site, chosen for its few bonds to the host, and beside a foreign atom if any is. It needn't be the easiest site. A group's atoms all get the same velocity, and the threshold for a recoil of just one of them could be quite different. A sample was searched again in other functionals. Three thresholds in r²SCAN were checked against electron-beam damage. A threshold's largest part is the energy to free an atom, which was checked by 24 elements' cohesive energies, without zero-point or spin–orbit terms. In r²SCAN those are a mean of 0.36 eV (6%) off, and the differences between elements 0.51 eV (25%), of which 94% have the right sign. The three thresholds meet the marks that were set beforehand, and those differences miss theirs, of 20%. Neither check has a surface of this sort, so it's unchecked."], "members": [{"member": "bare bixbyite In₂O₃(111): In from atom 103, with 5 bonds to O", "note": "Its own record lists doubts.", "r²SCAN": 15.3}, {"member": "fluorinated bixbyite In₂O₃(111), with 10.1 F per nm²: In from atom 104, with 6 bonds to F and O", "note": "InF₄ leaves. Its own record lists doubts.", "r²SCAN": 11.5}, {"member": "fluorinated bixbyite In₂O₃(111), with 3.4 bridging F per nm²: In from atom 101, with 6 bonds to F and O", "note": "InF₃ leaves.", "r²SCAN": 10.1}]}, {"quantity": "the frozen removal energy, in eV", "methods_and_checks": ["In VASP, on few k-points. The energy to take the kicked atoms far away with every atom frozen, theirs and the slab's, as single points on the r²SCAN structure. The slab and the free atoms are each neutral, and each the lowest that a few starting spins led to. The other methods start from r²SCAN's electronic states, and only rVV10 has long-range dispersion. Nothing relaxes, so it's more than a desorption energy. It can't be measured."], "members": [{"member": "bare bixbyite In₂O₃(111): In from atom 103, with 5 bonds to O", "note": "Its own record lists doubts.", "r²SCAN": 11.93, "r²SCAN+rVV10": 12.22, "PBEsol": 11.97, "RPBE": 10.14, "HSE06": 11.83}, {"member": "fluorinated bixbyite In₂O₃(111), with 10.1 F per nm²: In from atom 104, with 6 bonds to F and O", "note": "Its own record lists doubts.", "r²SCAN": 13.84, "r²SCAN+rVV10": 14.14, "PBEsol": 13.31, "RPBE": 11.43, "HSE06": 14.28}, {"member": "fluorinated bixbyite In₂O₃(111), with 3.4 bridging F per nm²: In from atom 101, with 6 bonds to F and O", "r²SCAN": 12.57, "r²SCAN+rVV10": 12.9, "PBEsol": 12.45, "RPBE": 10.44, "HSE06": 12.48}], "agreement": {"margin": 0.1, "all methods": {"on_each_member's_sign": {"agree": 3, "disagree": 0}, "on_each_pair's_order": {"agree": 3, "disagree": 0}}, "r²SCAN+rVV10 against r²SCAN": {"on_each_member's_sign": {"agree": 3, "disagree": 0}, "on_each_pair's_order": {"agree": 3, "disagree": 0}, "mean_difference": 0.307, "mean_absolute_difference_as_percent_of_the_mean_size": 2.4, "mean_absolute_difference_in_changes_between_members_as_percent_of_their_mean_size": 2.1}, "PBEsol against r²SCAN": {"on_each_member's_sign": {"agree": 3, "disagree": 0}, "on_each_pair's_order": {"agree": 3, "disagree": 0}, "mean_difference": -0.203, "mean_absolute_difference_as_percent_of_the_mean_size": 1.8, "mean_absolute_difference_in_changes_between_members_as_percent_of_their_mean_size": 29.8}, "RPBE against r²SCAN": {"on_each_member's_sign": {"agree": 3, "disagree": 0}, "on_each_pair's_order": {"agree": 3, "disagree": 0}, "mean_difference": -2.11, "mean_absolute_difference_as_percent_of_the_mean_size": 16.5, "mean_absolute_difference_in_changes_between_members_as_percent_of_their_mean_size": 32.5}, "HSE06 against r²SCAN": {"on_each_member's_sign": {"agree": 3, "disagree": 0}, "on_each_pair's_order": {"agree": 3, "disagree": 0}, "mean_difference": 0.0833, "mean_absolute_difference_as_percent_of_the_mean_size": 1.6, "mean_absolute_difference_in_changes_between_members_as_percent_of_their_mean_size": 28.3}}}]}